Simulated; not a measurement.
{"formula": "KSi2P3", "space_group": "C2/c", "property": "point defect", "of": {"defect": "interstitial H"}, "method": {"name": "r²SCAN supercell at one k-point, searched from several starting structures in PBEsol, corrected for its size, and set against HSE06's band edges", "program": "VASP 6.6.1, with our DFT code for the band edges and the permittivity, and pydefect 0.10.1 for the correction", "known_error": "Hydrogen's levels were 0.07 eV from measured ones on average in eight semiconductors; formation energies were 0.5 eV off for Schottky and Frenkel pairs, nearly all in halides, and a like calculation of neutral oxygen vacancies was 0.8 eV off."}, "notes": ["Charges from +1 to −1 were calculated, in a supercell of 96 atoms whose images lie 10.2 Å apart. There, at one mean-value k-point, away from Γ, VASP relaxed eleven defect structures with PBEsol, and then, with r²SCAN, the best at each charge that the defect held. A relaxation stops, often at its first step in the second functional, once it is predicted to gain under 4 meV more in the first or 8 meV in the second, and that gain is counted. One that runs out of steps may have up to 50 meV left. The size correction (after Kumagai and Oba) uses a static permittivity of 8.9 to 11.3 by axis.", "Only its likeliest places were calculated, so a lower one may have been missed. Only the nearest neighbours are listed, so longer bonds may be left out.", "The remaining notes are on the crystal's structure and ground state.", "The gap in r²SCAN is typically 20 to 30% too narrow, by our tests."], "values": {"host_band_gap_eV": 1.68, "stable_charges": [1, 0], "transition_levels": [{"charges": "+1/0", "above_valence_band_eV": 1.64, "below_conduction_band_eV": 0.04, "kind": "shallow donor"}], "formation_energy_with_fermi_level_at_valence_band_top_eV": {"+1": -0.25, "0": 1.39, "-1": 3.14}, "formation_energy_with_fermi_level_in_mid_gap_eV": 0.59, "growth_for_these_energies": {"favours_the_defect": "most", "chemical_potentials_from_elements_at_0_K_eV": {"H": -0.71}, "in_equilibrium_with": ["H₂ gas at 1000 K and 1 bar"]}}, "structure": {"cell": {"a": 10.17, "b": 10.169, "c": 21.15, "beta": 96.91}, "sites": [["K", "8f", 0.0791, 0.1877, 0.0678], ["K", "8f", 0.1703, 0.4371, 0.432], ["Si", "4e", 0, 0.0605, 0.25], ["Si", "4e", 0, 0.5643, 0.25], ["Si", "8f", 0.0311, 0.1876, 0.874], ["Si", "8f", 0.2191, 0.4376, 0.6265], ["Si", "8f", 0.2481, 0.1876, 0.75], ["P", "8f", 0.0786, 0.3129, 0.5637], ["P", "8f", 0.1019, 0.4306, 0.185], ["P", "8f", 0.1155, 0.0554, 0.6838], ["P", "8f", 0.1345, 0.1942, 0.3151], ["P", "8f", 0.1487, 0.3197, 0.8162], ["P", "8f", 0.1719, 0.0624, 0.9364]], "relaxed_in": "r²SCAN", "starting_structure": "a measured one from the Crystallography Open Database"}, "ground_state": {"method": "r²SCAN", "program": "our DFT code", "energy_above_hull_meV_per_atom": 0, "magnetic_order": "none"}, "notes_on_the_results": {"notes": ["Aligned by the mean electrostatic potential, HSE06's valence-band top lies 0.31 eV below r²SCAN's, and its conduction-band bottom 0.13 eV above r²SCAN's, whose gap is 1.24 eV with the supercell's settings. Unless it is said below, a deep level stays put while those edges move, so its depth changes by that edge's shift.", "The level (+1/0) is shallow: no deeper state of its electron was found by a search that began in PBEsol, and a hydrogen-like model with a calculated band mass of 0.34 free-electron masses binds it by roughly 0.043 eV. No negative state was found to be stable in the gap (though the crossing (+1/−1) lies only 0.01 eV inside the conduction band).", "At a charge of +1, it has 1 P at 1.40 Å.", "At a charge of −1 it or the atoms near it can rearrange, but the best such structure that was found misses being stable by 0.07 eV where it comes nearest: it has 2 Si at 1.75 to 1.78 Å.", "H₂ is taken as no richer than at 1000 K and 1 bar, and all else is at 0 K. With the Fermi level less than 0.25 eV above the valence-band top its energy is below zero, so it would form until it had pushed the Fermi level back."]}, "run_times": {"this_property": ["Our DFT code, r²SCAN single point (48 atoms, 15 k-points): 9 s on 16 vCPUs (AMD EPYC).", "Our DFT code, HSE06 single point with band energies (48 atoms, 9 k-points, bands at 1 k-point): 3.2 min on 32 vCPUs (Intel Xeon).", "Our DFT code, r²SCAN single point with band energies (48 atoms, 18 k-points, bands at 4 k-points): 28 s on 4 vCPUs (Intel Xeon 6975P-C).", "Our DFT code, r²SCAN DFPT Γ-point phonons, permittivity and Born charges with their ground state (48 atoms, 24 k-points, further k-points of its own for the field's response): 5.1 min on 16 vCPUs (AMD EPYC).", "pydefect, finite-size charge corrections, 11 runs: 2 to 3 s each on 4 vCPUs (AMD EPYC), summing to 23 s.", "Its runs, timed or not, include those on the perfect crystal, and any on an element, but not those behind its hull of competing phases."]}}